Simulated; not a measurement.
{"formula": "YAg5Se4", "space_group": "Immm", "property": "refractive index and optical absorption", "method": {"name": "r²SCAN by independent particles, moved to HSE06's gap, without excitons, local fields, phonons or spin–orbit coupling", "program": "dft"}, "notes": ["Optical spectrum by independent particles, in the DFT code with r²SCAN, without excitons, local fields, phonons or spin–orbit coupling. Every transition is moved up by 0.45 eV, which makes the least direct gap 0.55 eV, as in HSE06. That is also its band gap.", "The remaining notes are on the crystal's structure and ground state.", "r²SCAN puts Cu's and Ag's filled d levels too high, so such a compound's gap is typically 0.6 to 1.1 eV too narrow, and can close."], "caution": "Some of these results are doubtful; see the notes after them.", "structure": {"cell": {"a": 4.197, "b": 7.76, "c": 14.552}, "sites": [["Ag", "2a", 0, 0, 0], ["Ag", "8l", 0, 0.2373, 0.3173], ["Y", "2d", 0.5, 0, 0.5], ["Se", "4h", 0, 0.2609, 0.5], ["Se", "4j", 0.5, 0, 0.3004]], "relaxed_in": "r²SCAN", "starting_structure": "a calculated one from the Alexandria database"}, "values": {"refractive_index_at_589_nm": null, "onset_of_direct_absorption_at_1_per_μm_eV": null}, "ground_state": {"method": "r²SCAN", "program": "dft", "energy_above_hull_meV_per_atom": 66, "magnetic_order": "none"}, "notes_on_the_results": {"notes": ["The unshifted direct gap is under 0.15 eV. The dipoles grow as one over that gap, and a shift doesn't shrink them, so the absorption near the edge can be far too high. So none of the figures in these notes is given as a value.", "The transition across r²SCAN's least direct gap, at Γ, is allowed: its Kane energy 2|p|²/m is 1.64 eV, as a mean over polarisations (4.9 along a, 0.00 along b and 0.00 along c).", "Averaged over polarisations, absorption reaches 1 per μm (10⁴ cm⁻¹) at 0.55 eV, which is 0.01 eV above the band gap of 0.55 eV, and 10 per μm at 2.13 eV. At 589 nm (2.10 eV) it is 9.8 per μm.", "Some polarisation reaches 1 per μm at 0.55 eV, and at 1.19 eV all of them do, a spread of 0.64 eV. By axis, it is first reached at 0.55 eV along a, 1.19 eV along b and 1.18 eV along c.", "Up to 8 eV, the mean ε₂, smoothed by 0.1 eV, has peaks of 1.8 at 0.7 eV and 10 at 4.7 eV.", "With the ions held, the mean permittivity is 9.48 in the static limit, for a long-wave index of 3.08 and a birefringence of 0.385. At 589 nm the mean refractive index is 3.15 (3.13 along a, 3.19 along b and 3.14 along c), with a birefringence of 0.063. That photon's energy lies above the direct gap, so the index there is the real part of a complex one, and can change fast with the wavelength. The mean index rises by 0.1072 from 656 to 486 nm, for an Abbe number of 20.1, which doesn't count, since the crystal absorbs at or near those wavelengths.", "Sunlight (AM1.5G) offers 64.9 mA/cm² above the band gap of 0.55 eV, of which a film 500 nm thick on a mirror, with no reflection at its front, absorbs 61.4. With only the radiative loss of a perfect absorber with that gap, the film's efficiency would be 16.1%.", "The shift exceeds the gap that it corrects, so the strength of the absorption near the edge is uncertain."], "on_the_method": {"known_error": "Our tests don't cover a spectrum that fails its checks."}}, "run_times": {"this_property": ["HSE06 single point with band energies, 2 runs (10 atoms, 80 k-points): 38 s (bands at 2 k-points) and 42 s (bands at 4 k-points) on 16 vCPUs (AMD EPYC).", "HSE06 single point (10 atoms, 80 k-points): 27 s on 16 vCPUs (AMD EPYC).", "r²SCAN single point with independent-particle optics (10 atoms, 135 k-points, 135 bands, k·p interpolation between the k-points): 93 s on 4 vCPUs (AMD EPYC).", "r²SCAN single point with independent-particle optics (10 atoms, 135 k-points, 1 k-point for the optics, 18 empty bands): 28 s on 4 vCPUs (AMD EPYC).", "Together these used 37 vCPU-minutes."]}}